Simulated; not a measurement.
{"formula": "AuSn2Bi", "space_group": "Cmcm", "property": "Mössbauer parameters", "of": {"nucleus": "119Sn"}, "method": {"name": "r²SCAN+rVV10", "program": "dft", "known_error": "In our tests its isomer shifts missed 27 measured ones by 0.12 mm/s on average, and its splittings were typically a quarter off, and too large for tin(II)."}, "notes": ["The parameters are for atoms at rest. Velocities are for the γ ray of 23.87 keV. The splitting has the sign of eQVzz, for the excited level's tabulated quadrupole moment Q of −132 mb (Stone, IAEA, INDC(NDS)-0833, 2021). A site's number counts its element's sites in the structure's order.", "The isomer shift is against CaSnO₃ or SnO₂, from the density at the nucleus by a straight line that is fitted to the measured shifts of 27 sites. How well it ranks similar crystals hasn't been tested.", "Spin–orbit coupling is left out, which can move the gradients at and beside Au, Sn and Bi. In our tests it moved some heavy elements' by next to nothing, and Bi's in Bi₂Se₃ by over half.", "Where the asymmetry is near 1, the signs and Vzz's axis say little."], "structure": {"cell": {"a": 3.344, "b": 28.496, "c": 4.622}, "sites": [["Au", "4c", 0, 0.1898, 0.25], ["Sn", "4c", 0, 0.2882, 0.25], ["Sn", "4c", 0, 0.6116, 0.25], ["Bi", "4c", 0, 0.4538, 0.25]], "relaxed_in": "r²SCAN+rVV10", "starting_structure": "a calculated one from the Alexandria database"}, "values": {"sites": {"Sn1": {"isomer_shift_mm_per_s": 2.58, "quadrupole_splitting_mm_per_s": 0.31, "Vzz_1e21_V_per_m2": 3.29, "asymmetry": 0.97}, "Sn2": {"isomer_shift_mm_per_s": 2.29, "quadrupole_splitting_mm_per_s": -0.37, "Vzz_1e21_V_per_m2": 4.29, "asymmetry": 0.51, "Vzz_axis": "along a"}}, "mean_isomer_shift_mm_per_s": 2.43}, "ground_state": {"method": "r²SCAN+rVV10", "program": "dft", "energy_above_hull_meV_per_atom": 74, "magnetic_order": "none"}, "notes_on_the_results": {"notes": ["At Sn1 the asymmetry is so near 1 that the quadrupole splitting and Vzz have no sign.", "By Löwdin's projections, Sn1's valence shell holds 1.70 s and 2.53 p electrons, of which the p orbital along the axis of Vzz holds 0.80 electrons, and the two across it 0.86 each on average; Sn2's valence shell holds 1.57 s and 2.54 p electrons, of which the p orbital along the axis of Vzz holds 0.84 electrons, and the two across it 0.85 each on average. These counts move charge from anions to cations, so they compare only between sites with like neighbours, and to about 0.03 electron. In our tests an imbalance of under 0.2 electron followed the gradient poorly. In a few test crystals an s electron was worth about +3.6 mm/s of shift, and a p electron −0.4."]}, "run_times": {"this_property": ["r²SCAN+rVV10 single point with electric field gradients, 2 runs (8 atoms): 17 s (960 k-points) and 26 s (2,250 k-points) on 16 vCPUs (AMD EPYC).", "r²SCAN+rVV10 single point (8 atoms, 495 k-points): 17 s on 16 vCPUs (AMD EPYC).", "Together these used 16 vCPU-minutes."]}}